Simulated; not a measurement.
{"formula": "V3Rh", "space_group": "Immm", "property": "orbital make-up of the electronic states", "method": {"name": "r²SCAN, with Löwdin's projections of the states", "program": "our DFT code", "known_error": "In our tests on 61 crystals, our DFT code and VASP agreed within 0.05 eV on a centre and 1 point on a share nine times in ten, but another choice of orbitals often changes a share by 10 to 60% of itself, and typically moves a centre by 0.1 eV, or by 0.3 for an early metal's d and 0.7 for a metal's p."}, "notes": ["Our DFT code projects the states on free atoms' orbitals, made orthogonal by Löwdin's method, and our own script averages over energy, so counts and shares are approximate.", "A shell's centre is the mean energy of the middle 80% of its filled states, over all its element's atoms, and its marks are the means around their 10% and 90% points. Its count includes its share of the bonds, so a formally empty shell has one too.", "Energies are from the Fermi level, and states are counted down to −12 eV, or −17 for V 3d. A shell may have gaps between its marks, so its centre is a mean and needn't be a level. Weight in a distant band can pull a mark far out, and the centre too.", "Densities of states are of both spins, and are converged to about 5%, except beside narrow peaks and in dips. Those at the Fermi level are averaged over about 0.1 eV, so beside a steep edge they take in its tail.", "The rest of the states lies in shells that aren't named, such as most elements' outer s, or in no orbital, as between the atoms. Most metals' empty p shells aren't projected on, so their neighbours' counts and shares take in part of that weight."], "caution": "The crystal's structure or ground state is in some doubt; see the notes after the results.", "values": {"filled_shells": {"V 3d": {"electrons_per_atom": 3.9, "centre_eV": -1.84, "lower_mark_eV": -4.3, "upper_mark_eV": -0.4}, "Rh 4d": {"electrons_per_atom": 8.2, "centre_eV": -3.96, "lower_mark_eV": -5.0, "upper_mark_eV": -2.1}}, "states_at_the_fermi_level_per_eV_per_atom": 0.82, "mean_states_per_eV_per_atom_in_ranges_from_the_fermi_level": {"−1.5 to 0 eV": 1.11, "−0.3 to 0 eV": 0.78, "0 to 0.3 eV": 1.07, "0 to 1.5 eV": 1.2}, "shares_at_the_fermi_level_percent": {"V 3d": 74, "Rh 4d": 16, "the rest": 10}, "states_at_the_fermi_level_per_eV_per_atom_of_its_element": {"V 3d": 0.81, "Rh 4d": 0.53}}, "structure": {"cell": {"a": 2.953, "b": 4.253, "c": 8.439}, "sites": [["V", "2a", 0, 0, 0], ["V", "4j", 0.5, 0, 0.2452], ["Rh", "2c", 0.5, 0.5, 0]], "relaxed_in": "r²SCAN", "starting_structure": "a calculated one from the Alexandria database"}, "ground_state": {"method": "r²SCAN", "program": "our DFT code", "energy_above_hull_meV_per_atom": 70, "magnetic_order": "antiferromagnetic", "kind_of_order_is_decided_in_this_method": false}, "notes_on_the_results": {"notes": ["Within 1.5 eV of the Fermi level the density of states, per eV and atom and averaged over about 0.1 eV, is highest (1.57) at the lower end of that range. Within 1.5 eV of the Fermi level it is lowest (0.77) at −0.05 eV.", "The remaining notes are on the crystal's structure and ground state.", "The crystal lies 70 meV per atom above another structure of this formula, a measured one (COD 1538188) in space group Pm-3n.", "The magnetic order is undecided, since the lowest states are too close to rank with confidence. DFT often gives a metal weak moments that the real one lacks, so this one's may not be real."]}, "run_times": {"this_property": ["Our DFT code, r²SCAN single point with density of states (8 atoms, 480 k-points, 2,816-point k-mesh for the density of states, spin-polarised): 65 s on 16 vCPUs (Intel Xeon)."]}}